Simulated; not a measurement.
{"formula": "Y2SiTe", "space_group": "R-3m", "property": "orbital make-up of the electronic states", "method": {"name": "r²SCAN+rVV10, with Löwdin's projections of the states", "program": "our DFT code", "known_error": "In our tests on 61 crystals, our DFT code and VASP agreed within 0.05 eV on a centre and 1 point on a share nine times in ten, but another choice of orbitals often changes a share by 10 to 60% of itself, and typically moves a centre by 0.1 eV, or by 0.3 for an early metal's d and 0.7 for a metal's p."}, "notes": ["Our DFT code projects the states on free atoms' orbitals, made orthogonal by Löwdin's method, and our own script averages over energy, so counts and shares are approximate.", "A shell's centre is the mean energy of the middle 80% of its filled states, over all its element's atoms, and its marks are the means around their 10% and 90% points. Its count includes its share of the bonds, so a formally empty shell has one too.", "Energies are from the Fermi level, and states are counted down to −17 eV. A shell may have gaps between its marks, so its centre is a mean and needn't be a level. Weight in a distant band can pull a mark far out, and the centre too.", "Densities of states are of both spins, and are converged to about 5%, except beside narrow peaks and in dips. Those at the Fermi level are averaged over about 0.1 eV, so beside a steep edge they take in its tail.", "The rest of the states lies in shells that aren't named, such as most elements' outer s, or in no orbital, as between the atoms. Most metals' empty p shells aren't projected on, so their neighbours' counts and shares take in part of that weight.", "The d shell of Y is wide enough to take in part of the neighbours' states, so its weight in the filled states and at the Fermi level can be too high.", "These states are calculated without spin–orbit coupling, which would split Te 5p."], "structure": {"cell": {"a": 4.216, "c": 21.255}, "sites": [["Y", "6c", 0, 0, 0.2604], ["Si", "3a", 0, 0, 0], ["Te", "3b", 0, 0, 0.5]], "relaxed_in": "r²SCAN+rVV10", "starting_structure": "a calculated one from the Alexandria database"}, "values": {"filled_shells": {"Y 4d": {"electrons_per_atom": 2.0, "centre_eV": -2.34, "lower_mark_eV": null, "upper_mark_eV": -0.6}, "Si 3p": {"electrons_per_atom": 3.3, "centre_eV": -1.28, "lower_mark_eV": -2.7, "upper_mark_eV": -0.6}, "Te 5s": {"electrons_per_atom": 1.7, "centre_eV": -11.7, "lower_mark_eV": -12.0, "upper_mark_eV": -11.1}, "Te 5p": {"electrons_per_atom": 4.6, "centre_eV": -3.34, "lower_mark_eV": -4.4, "upper_mark_eV": -1.9}}, "states_at_the_fermi_level_per_eV_per_atom": 0.12, "mean_states_per_eV_per_atom_in_ranges_from_the_fermi_level": {"−1.5 to 0 eV": 0.7, "−0.3 to 0 eV": 0.14, "0 to 0.3 eV": 0.12, "0 to 1.5 eV": 0.27}, "shares_at_the_fermi_level_percent": {"Y 4d": 57, "Si 3p": 27, "Te 5p": 12, "the rest": 3}, "states_at_the_fermi_level_per_eV_per_atom_of_its_element": {"Y 4d": 0.14, "Si 3p": 0.13, "Te 5s": 0.001, "Te 5p": 0.058}}, "ground_state": {"method": "r²SCAN+rVV10", "program": "our DFT code", "energy_above_hull_meV_per_atom": 17, "magnetic_order": "none"}, "notes_on_the_results": {"notes": ["Part of Y 4d lies far down, among the s bands, which pull its lower mark down to −7.1 eV, so that isn't given as a value.", "Within 1.5 eV of the Fermi level the density of states, per eV and atom and averaged over about 0.1 eV, is highest (1.22) at −0.95 eV. It stays above half of that from −1.33 to −0.53 eV. Within 1.5 eV of the Fermi level it is lowest (0.11) at +0.05 eV."]}, "run_times": {"this_property": ["Our DFT code, r²SCAN+rVV10 single point with density of states (4 atoms, 10×10×10 k-mesh, 18×18×18 k-mesh for the density of states): 8 s on 16 vCPUs (AMD EPYC)."]}}